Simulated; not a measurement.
{"formula": "NiPd12Al3", "space_group": "P4/mmm", "property": "relaxed structure and formation energy", "method": {"name": "r²SCAN", "program": "dft", "known_error": "On magnetic metals in our tests, it missed measured formation enthalpies by 0.08 eV per atom and volumes by 2% on average. Its competing phases and elements may have used any of our builds. Put on one zero, their energies agreed within 0.13 meV per atom in nine of ten, but about one magnetic run in fifty ended in another state."}, "notes": ["A learned potential took the relaxation's first steps, and DFT finished it. No distortion of lower symmetry was looked for, except any that an order of spins or orbitals brings, so the crystal may be unstable against one.", "The hull is built from a list of measured and predicted phases of these elements, in the same method. Most of those were relaxed by a learned potential and then loosely by DFT, which in a few left the potential's cell as it was.", "In our tests the cohesive energies of 22 transition metals missed by 0.4 eV per atom on average, and a compound carries its elements' errors in proportion.", "The states at the Fermi level are averaged over about 0.1 eV.", "A label such as Pd1 counts that element's sites, in the structure's order.", "The formation energy is relative to ferromagnetic fcc Ni, fcc Pd (ferromagnetic in r²SCAN, unlike the real metal; the moments lower that metal by about 10 meV per Pd atom) and fcc Al.", "Our list of phases has no other structure of this formula, so none was compared.", "r²SCAN can give a metal moments that are too large, or that the real one lacks, and can choose the wrong order."], "values": {"formation_energy_eV_per_atom": -0.444, "energy_above_hull_meV_per_atom": 60, "cohesive_energy_eV_per_atom": 4.48, "band_gap_eV": 0.0, "states_at_fermi_level_per_eV_per_atom": 0.72, "unenhanced_sommerfeld_coefficient_mJ_per_K2_per_mol_of_atoms": 1.7, "density_g_per_cm3": 10.23, "volume_Å3_per_atom": 14.37, "magnetic_order": "antiferromagnetic", "kind_of_order_is_decided_in_this_method": true, "net_moment_μB_per_formula_unit": 0.0, "dimensions_of_bonding": 3, "is_polar": false, "nearest_neighbours_Å": {"Ni–Pd": 2.71, "Pd–Pd": 2.71, "Pd–Al": 2.72}, "neighbours": {"Ni": "12 Pd (8 at 2.71 and 4 at 2.74 Å) [cuboctahedron]", "Pd1": "8 Pd at 2.71 Å and 4 Ni at 2.74 Å [cuboctahedron]", "Pd2, Pd3 and Pd5": "4 Al at 2.72 to 2.74 Å and 8 Pd at 2.71 to 2.74 Å [cuboctahedron]", "Pd4": "2 Ni at 2.71 Å, 8 Pd (4 at 2.71 and 4 at 2.74 Å) and 2 Al at 2.73 Å [cuboctahedron]", "Al1 and Al2": "12 Pd at 2.72 to 2.74 Å [cuboctahedron]"}, "shortest_distances_of_other_pairs_Å": {"Ni–Al": 3.82, "Al–Al": 3.84, "Ni–Ni": 3.87}, "lowest_mixture_of_other_formulas": [{"formula": "Pd5Al", "space_group": "Pnma", "share_of_atoms": 0.656, "formation_energy_eV_per_atom": -0.463, "structure_is_from": "the Materials Project"}, {"formula": "Pd13Al5", "space_group": "C2/m", "share_of_atoms": 0.281, "formation_energy_eV_per_atom": -0.714, "structure_is_by_analogy": true}, {"formula": "Ni", "share_of_atoms": 0.062}], "energy_above_that_mixture_meV_per_atom": 60}, "structure": {"cell": {"a": 3.873, "c": 15.329}, "sites": [["Ni", "1a", 0, 0, 0], ["Pd", "1c", 0.5, 0.5, 0], ["Pd", "1d", 0.5, 0.5, 0.5], ["Pd", "2h", 0.5, 0.5, 0.2477], ["Pd", "4i", 0, 0.5, 0.1239], ["Pd", "4i", 0, 0.5, 0.3737], ["Al", "1b", 0, 0, 0.5], ["Al", "2g", 0, 0, 0.2493]], "relaxed_in": "r²SCAN", "before_relaxation": {"source": "a calculated one from the Alexandria database", "space_group": "P4/mmm", "cell": {"a": 3.901, "c": 15.573}, "sites": [["Ni", "1a", 0, 0, 0], ["Pd", "1c", 0.5, 0.5, 0], ["Pd", "1d", 0.5, 0.5, 0.5], ["Pd", "2h", 0.5, 0.5, 0.2479], ["Pd", "4i", 0, 0.5, 0.1237], ["Pd", "4i", 0, 0.5, 0.3736], ["Al", "1b", 0, 0, 0.5], ["Al", "2g", 0, 0, 0.249]]}}, "run_times": {"relaxation_and_ground_state": ["The learned potential PET-OMat, first guess at the structure, which DFT may not use (16 atoms): 7 s on 4 vCPUs (Intel Xeon).", "r²SCAN single point (16 atoms, 36 k-points, spin-polarised): 93 s on 4 vCPUs (Intel Xeon).", "r²SCAN single point, 3 runs (32 atoms, spin-polarised, light settings): from 63 s (100 k-points) to 95 s (98 k-points) on 16 vCPUs (Intel Xeon), summing to 3.8 min.", "r²SCAN relaxation (16 atoms, 196 k-points, spin-polarised, 4 steps): 27 s on 16 vCPUs (Intel Xeon).", "r²SCAN relaxation (16 atoms, 196 k-points, spin-polarised, 6 steps): 3.0 min on 16 vCPUs (Intel Xeon).", "r²SCAN single point, 3 runs (16 atoms, light settings): from 34 s (196 k-points) to 95 s (200 k-points, spin-polarised) on 4 vCPUs (Intel Xeon), summing to 3.5 min.", "r²SCAN single point, 5 runs (spin-polarised): from 14 s (16 atoms, 256 k-points, light settings) to 5.8 min (32 atoms, 396 k-points) on 16 vCPUs (Intel Xeon), summing to 9.3 min.", "r²SCAN single point with band energies (32 atoms, 396 k-points, bands at 112 k-points, spin-polarised): 5.9 min on 16 vCPUs (Intel Xeon).", "Together these used 6.3 vCPU-hours."]}}